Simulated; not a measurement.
{"formula": "BiMn2GaS6", "space_group": "P2_1/m", "property": "band gap", "method": {"name": "HSE06, without phonons or spin–orbit coupling", "program": "dft", "known_error": "In our tests HSE06 left no gap in two magnets that are measured to have one of about 1 eV or more."}, "notes": ["The calculation keeps the crystal's symmetry, so it could miss a gap that needs orbitals or charges to order, or atoms to pair.", "The remaining notes are on the crystal's structure and ground state.", "Without a U, r²SCAN can turn an insulating sulfide or selenide with moments into a metal, as r²SCAN did GaV₄S₈ in our tests, though most such metals had no gap in HSE06 either.", "r²SCAN can give a metal moments that are too large, or that the real one lacks, and can choose the wrong order."], "values": {"band_gap_eV": 0.0}, "structure": {"cell": {"a": 11.08, "b": 3.717, "c": 11.636, "beta": 115.9}, "sites": [["Bi", "2e", 0.0796, 0.25, 0.3716], ["Mn", "2e", 0.2455, 0.25, 0.77], ["Mn", "2e", 0.4605, 0.25, 0.3652], ["Ga", "2e", 0.6415, 0.25, 0.8948], ["S", "2e", 0.0393, 0.25, 0.8014], ["S", "2e", 0.2677, 0.25, 0.1585], ["S", "2e", 0.4395, 0.25, 0.7125], ["S", "2e", 0.6378, 0.25, 0.5664], ["S", "2e", 0.6451, 0.25, 0.0872], ["S", "2e", 0.8566, 0.25, 0.3963]], "relaxed_in": "r²SCAN", "starting_structure": "a calculated one from the Open Quantum Materials Database"}, "ground_state": {"method": "r²SCAN", "program": "dft", "energy_above_hull_meV_per_atom": 42, "band_gap_eV": 0.0, "band_gap_with_spin_orbit_eV": 0.0, "magnetic_order": "antiferromagnetic"}, "run_times": {"this_property": ["HSE06 single point with band energies, 2 runs (40 atoms, 10 k-points, bands at 10 k-points, spin-polarised): 2.5 to 3.0 min each on 32 vCPUs (AMD EPYC).", "PBEsol+U single point, 2 runs (40 atoms, 4 k-points, spin-polarised): 17 to 20 s each on 4 vCPUs (AMD EPYC).", "PBEsol+U search for the lowest filling of the orbitals (40 atoms, 4 k-points, spin-polarised, light settings): 69 s on 4 vCPUs (AMD EPYC).", "Together these used 3.1 vCPU-hours."]}}